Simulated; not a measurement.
{"formula": "Y2MgGa", "space_group": "P4/mmm", "property": "electric field gradients and quadrupole couplings", "method": {"name": "r²SCAN", "program": "dft", "known_error": "In our tests on 74 crystals, 83 quadrupole couplings of various elements lay typically 10% from the measured ones, and within 25% four times in five, though small ones can be far off."}, "notes": ["The gradients are for atoms at rest. Vzz is the tensor's principal value of largest size. A coupling is the size of eQVzz/h, for the isotope's tabulated quadrupole moment Q (Stone, IAEA, INDC(NDS)-0833, 2021)."], "caution": "Some of these results are doubtful; see the notes after them.", "values": {"sites": {"Y": {"Vzz_1e21_V_per_m2": 0.17, "asymmetry": 0.0}, "Mg": {"Vzz_1e21_V_per_m2": 0.97, "asymmetry": 0.0, "isotope": "25Mg", "quadrupole_coupling_size_MHz": 4.64, "highest_NQR_line_MHz": 1.39}, "Ga": {"Vzz_1e21_V_per_m2": -3.04, "asymmetry": 0.0, "Vzz_axis": "along c", "isotope": "69Ga", "quadrupole_coupling_size_MHz": 12.6, "highest_NQR_line_MHz": 6.29}}}, "structure": {"cell": {"a": 3.672, "c": 7.395}, "sites": [["Y", "2g", 0, 0, 0.2679], ["Mg", "1c", 0.5, 0.5, 0], ["Ga", "1d", 0.5, 0.5, 0.5]], "relaxed_in": "r²SCAN", "starting_structure": "a calculated one from the Alexandria database"}, "ground_state": {"method": "r²SCAN", "program": "dft", "energy_above_hull_meV_per_atom": 57, "magnetic_order": "none"}, "notes_on_the_results": {"notes": ["By Löwdin's projections, Ga's p orbital along the axis of Vzz holds 0.99 electrons, and the two across it 0.80 each on average. These counts move charge from anions to cations, so they compare only between sites with like neighbours, and to about 0.03 electron. In our tests an imbalance of under 0.2 electron followed the gradient poorly.", "At Y and Mg, a coarser mesh of k-points may change the gradient by up to a quarter, or by 0.04 × 10²¹ V/m² where it is small."]}, "run_times": {"this_property": ["r²SCAN single point with electric field gradients (4 atoms, 9,900 k-points): 15 s on 16 vCPUs (AMD EPYC).", "r²SCAN single point with electric field gradients (4 atoms, 3,872 k-points): 19 s on 4 vCPUs (AMD EPYC).", "r²SCAN single point (4 atoms, 2,028 k-points): 19 s on 4 vCPUs (Intel Xeon).", "Together these used 6.5 vCPU-minutes."]}}